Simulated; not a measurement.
{"step": "AlH3(N(CH3)3)* → AlH3* + N(CH3)3*", "covered_by": "Cl*, 6 in the cell, or 6.4 a nm²", "face": "NiAl(110)", "about": "Part of a network of reactions for the thermal atomic layer deposition of NiAl on itself. The slab was cut from the crystal at rev-vdW-DF2's lattice (a = 2.881 Å), and is 6.2 Å thick, with its lowest 50% of atoms held and Al and Ni outermost. In rev-vdW-DF2 it had the lowest surface energy of 8 endings of 5 low-index faces that aren't polar, each in its smallest cell, at chemical potentials midway between those of the film's equilibria with its two neighbouring solids. In rev-vdW-DF2's tests of this slab with Cl, CO and an adatom, a finer k-mesh than the energies' moved an energy of adsorption by up to 0.02 eV (1.2%), a wider cell (where the site was the same) by 0.01 eV (1.1%), and more held layers by 0.04 eV (2.9%), where the percentages are of those energies' mean size.", "method": "Plane-wave PAW DFT in our DFT code. rev-vdW-DF2 made the structures and vibrations, from starts that learned potentials proposed, and r²SCAN+rVV10, optB88-vdW and RPBE are single points on those structures. optB88-vdW is close kin to rev-vdW-DF2, so their agreement shows little. RPBE has no dispersion, so it binds large fragments too weakly, to the slab and to each other. A star marks what is adsorbed. Energies are electronic, with no zero-point energy unless they say so. PET-MAD ran with D3 dispersion. The slab is Al32Ni32, with its lowest 32 atoms held, in a cell of 0.94 nm² by 25 Å, with a dipole correction. Its k-mesh is 2×2 shifted for structures and 3×3 for energies, which are extrapolated from a Gaussian smearing of 0.2 eV. Each energy had a search for lower electronic states. rev-vdW-DF2's also tested for a magnet, and the other methods have spin only where it found one. In a bond or a structure the slab's atoms are marked (s) and the layer's (l), and z is from the slab's highest atom under the layer alone. Atoms count as bonded within 1.22 times the sum of their covalent radii plus 0.1 Å, and hollows of different stacking aren't told apart. Wavenumbers are with the slab held still, so by the reduced mass the stretch of a bond to one of its atoms is too low, by up to about half where that atom is much the lighter. The layer is held still too, so the stretch of a heavy atom's bond to one of its light atoms can be several times too low. The layer's copies are spectators, and whatever the equation names is added to them. Every structure has that same count, which stay whole on the slab but are arranged anew, and its energy is taken against the layer alone, as its own search arranged it, which needn't be the lowest way. What is added can squeeze the spectators into the rest of a small cell, which can cost more than on a wide face at this coverage. Only a metal atom that is added, bare or in a complex, may bond to spectators, and not if one of its ligands is their like. Any other bond to one counts as another species, and so as another step. Whether such a layer would form, or last at a process's temperature, isn't tested here. Each reactant and product is at its lowest found, in a cell of its own with the whole layer. But AlH3(N(CH3)3)* was sought by landing the free molecule, so a lower form may lie behind a barrier. A path may pass through such a form, and the values still count from the given one.", "the_layer_alone_in_rev-vdW-DF2": {"copies_by_their_bonds": {"Cl to 2 Al and 1 Ni": 4, "Cl to 1 Al and 1 Ni": 2}}, "search": "The learned potential PET-MAD began 36 scans and 80 guesses with the bonds half made, tried tops in 128 further arrangements of the spectators, and refined the lowest. DFT tried 2 of its lowest paths, and a lower one may exist. Moves between sites, of the spectators too, are taken to be faster than the step.", "known_errors": ["Against 15 barriers of small molecules on Ru, Rh, Ir and NiAl, derived from measurements (three are those of functionals that match molecular beams, one of them RPBE), the mean absolute error was 0.41 eV (46% of the mean size) in rev-vdW-DF2, 0.50 (55%) in r²SCAN+rVV10, 0.35 (39%) in optB88-vdW and 0.16 (18%) in RPBE. On average rev-vdW-DF2 put the 7 from the gas 0.56 eV (77%) too low, the 5 splittings on the surface 0.29 eV (31%) too low and the 3 recombinations 0.28 eV (22%) too high. In rev-vdW-DF2, 29 differences between them of over 0.2 eV (0.87 on average) were 58% off, and 86% had the right sign. So rev-vdW-DF2 missed our pass mark (0.2 eV and 25%, with differences under 50% off and 85% right in sign). RPBE met it. Trends between faces are barely tested. No measured case had a halogen, a precursor or a large ligand, or was on Mo or a silicide.", "In all 26 whole reactions that were checked against tabulated enthalpies (of metal halides, carbonyls and RuO₄), all four methods put the way from the gaseous precursor to the film too far uphill, by a mean 1.6 to 1.9 eV a molecule (47% to 57% of the mean size). Their spread doesn't show this error, and how it's shared among the steps is unknown.", "That check is of clean faces. Among spectators only two values were checked, water's binding among O on Ru and CO's barrier to burning among O on Rh (with 0.44 of a layer, against the measured 0.5), and the mean absolute error was 0.18 eV (20% of the mean size) in rev-vdW-DF2, 0.33 (37%) in r²SCAN+rVV10, 0.18 (21%) in optB88-vdW and 0.27 (30%) in RPBE. These are too few for a pass.", "A lower arrangement may exist. A fragment that is no step's reactant has seldom had such a start.", "It found one for 1 of the 2 that had none.", "In 14 random cases with no spin in the narrower cells, VASP's r²SCAN+rVV10 gave the saddles' heights over their two ends within 0.008 eV of this program's on average (1.0% of their mean size), and 0.04 eV at worst."], "outcome": "On the lowest proposed path DFT couldn't converge this step's saddle, so the barrier is only an estimate, which may be too high or too low. The top is no stationary point: DFT relaxed it with its reacting coordinates held where PET-MAD's path was highest, and with springs on any other bond within the adsorbate that was about to part. Its distances from the slab were held too, as a first relaxation slid away from that point or was otherwise unsound. ", "entrance": "PET-MAD pressed the molecule through the layer onto the slab and lifted it off in several ways, and DFT relaxed only the highest point of the lowest one or two, with the height of its centre held and springs that keep its bonds from stretching far, which can raise it. A point whose layer then moved by over 0.8 Å is passed over, so the easiest way in may be lower. It lay 2.9 Å from the slab, and at -0.36 eV against the free molecule in rev-vdW-DF2. So no clear barrier over the gas was seen, but the potential may hide one further in. The layer moved by up to 0.3 Å in that relaxation, so a point further in may lie higher.", "in_rev-vdW-DF2": {"apart": {"AlH3(N(CH3)3)*": "Al to 2 Al and 2 Ni; H to 1 Ni (×2); H to 1 Al; Al to a spectator's Cl"}, "at_the_top": {"bonds_to_the_slab_Å": {"Al1–Ni(s)": [2.35, 2.36], "Al1–Al(s)": [2.8, 2.96], "H15–Ni(s)": [1.54], "H16–Ni(s)": [1.54]}, "own_bonds_Å": {"C2–N6": 1.46, "N6–C7": 1.46, "N6–C11": 1.46, "Al1–H15": 1.88, "Al1–H16": 1.89, "Al1–H17": 1.57}, "bader_charge_e": 0.51, "bader_charges_e": {"Al1": 1.99, "C2": 0.33, "N6": -0.95, "C7": 0.33, "C11": 0.33}, "work_function_eV": {"the_layer_alone": 5.08, "with_it": 4.54}, "wavenumbers_cm-1": "17 20 43 64 99 128 145 186 257 274 290 290 316 329 390 412 420 425 547 818 820 872 1019 1021 1032 1080 1083 1169 1247 1252 1388 1390 1425 1428 1429 1432 1449 1455 1456 1676 1690 1962 2826 2831 2843 2966 2976 2979 3016 3023 3030", "to_the_nearest_spectators_Å": ["H15–Cl(l) 2.83", "H16–Cl(l) 3.04", "Al1–Cl(l) 3.34"]}}, "notes": ["The clean face's top is no saddle."], "run_times": ["a search for a fragment's layers with the learned potential PET-MAD (80 atoms): 1,263 s on 16 vCPUs (AMD EPYC).", "anneals by molecular dynamics, and relaxations with a learned potential, and not DFT (70 atoms): 106 s on one shared H100.", "relaxations with a learned potential, and not DFT (70 atoms): 1 s on one shared H100.", "rev-vdW-DF2 relaxation of a slab in our DFT code, 5 runs (70 atoms): 39 to 59 s each on 16 vCPUs (AMD EPYC, Intel Xeon).", "rev-vdW-DF2 single point on a slab in our DFT code, with a search for lower electronic states, 4 runs (70 to 87 atoms): 18 to 557 s each on 16 vCPUs (AMD EPYC, Intel Xeon).", "a search for a fragment's poses with the learned potential PET-MAD (81 atoms): 918 s on 16 vCPUs (AMD EPYC).", "a search for a step's saddles with the learned potential PET-MAD, 2 runs (81 to 87 atoms): 2,309 to 4,104 s each on 16 vCPUs (AMD EPYC, Intel Xeon).", "a search for a fragment's poses among spectators with the learned potential PET-MAD (87 atoms): 899 s on 16 vCPUs (AMD EPYC).", "rev-vdW-DF2 search for a saddle and its ends in our DFT code, with the learned potential PET-MAD choosing the steps, 2 runs (87 atoms): 757 to 1,302 s each on 16 vCPUs (Intel Xeon).", "r²SCAN+rVV10 single point on a slab in our DFT code, with a search for lower electronic states, 2 runs (70 to 87 atoms): 151 to 171 s each on 16 vCPUs (AMD EPYC, Intel Xeon).", "optB88-vdW single point on a slab in our DFT code, with a search for lower electronic states, 2 runs (70 to 87 atoms): 43 to 215 s each on 16 vCPUs (AMD EPYC, Intel Xeon).", "RPBE single point on a slab in our DFT code, with a search for lower electronic states, 2 runs (70 to 87 atoms): 19 to 58 s each on 16 vCPUs (AMD EPYC, Intel Xeon).", "rev-vdW-DF2 relaxation of a held top in our DFT code, with the learned potential PET-MAD choosing the steps (87 atoms): 204 s on 16 vCPUs (Intel Xeon).", "rev-vdW-DF2 force constants of an adsorbate by finite differences in our DFT code, 3 runs (87 atoms): 510 to 992 s each on 16 vCPUs (AMD EPYC, Intel Xeon)."]}